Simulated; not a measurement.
{"formula": "C6H17NO2P2", "space_group": "P-1", "property": "relaxed structure and formation energy", "method": {"name": "r²SCAN+rVV10", "program": "dft", "known_error": "On molecular and organic crystals with hydrogen in our tests, none with a Hubbard U, it put 14 formation energies 0.1 eV per atom below their measured enthalpies, and made volumes 5% too small, on average. Its competing phases and elements may have used any of our builds. Put on one zero, their energies agreed within 0.13 meV per atom in nine of ten, but about one magnetic run in fifty ended in another state."}, "notes": ["A learned potential took the relaxation's first steps, and DFT finished it. No distortion of lower symmetry was looked for, except any that an order of spins or orbitals brings, so the crystal may be unstable against one.", "The hull is built from a list of measured and predicted phases of these elements, in the same method. Most of those were relaxed by a learned potential and then loosely by DFT, which in a few left the potential's cell as it was.", "The formation energy leaves out zero-point energy, which matters with so much hydrogen, and in our tests those of compounds rich in N–H bonds lay 0.06 to 0.19 eV per atom below their measured enthalpies.", "The cohesive energy is relative to free atoms, and not to free molecules.", "An organic compound can lie far above the hull and still keep, since its bonds change only over high barriers.", "The groups are judged by their atoms' distances, and leave out bonds to metals.", "A label such as C1 counts that element's sites, in the structure's order.", "The formation energy is relative to graphite, H₂ molecules, black P (measured enthalpies usually start from red P or else from white P, which lies higher), O₂ molecules and N₂ molecules.", "Our list of phases has no other structure of this formula, so none was compared.", "In a crystal of molecules, the gap in r²SCAN+rVV10 was typically 35 to 45% narrower than by G₀W₀ in our tests."], "structure": {"cell": {"a": 5.252, "b": 8.87, "c": 10.205, "alpha": 76.9, "beta": 89.85, "gamma": 87.19}, "sites": [["C", "2i", 0.1942, 0.4554, 0.1373], ["C", "2i", 0.2082, 0.2512, 0.3977], ["C", "2i", 0.2072, 0.5813, 0.3722], ["C", "2i", 0.2245, 0.1892, 0.8601], ["C", "2i", 0.2299, 0.0738, 0.6169], ["C", "2i", 0.2292, 0.8644, 0.8717], ["H", "2i", 0.0014, 0.2722, 0.4025], ["H", "2i", -0.0007, 0.5829, 0.3695], ["H", "2i", 0.013, 0.5403, 0.853], ["H", "2i", 0.0175, 0.1879, 0.8526], ["H", "2i", 0.0222, 0.0835, 0.6276], ["H", "2i", 0.0219, 0.881, 0.8627], ["H", "2i", 0.244, 0.1587, 0.3426], ["H", "2i", 0.2549, 0.3602, 0.0911], ["H", "2i", 0.2539, 0.5638, 0.0735], ["H", "2i", 0.2742, 0.9691, 0.5776], ["H", "2i", 0.2725, 0.5627, 0.4765], ["H", "2i", 0.2717, 0.6921, 0.3148], ["H", "2i", 0.2802, 0.1622, 0.9661], ["H", "2i", 0.2885, 0.3029, 0.8093], ["H", "2i", 0.2837, 0.8409, 0.9778], ["H", "2i", 0.2937, 0.7685, 0.8269], ["H", "2i", 0.4882, 0.7908, 0.4729], ["P", "2i", 0.3382, 0.428, 0.3011], ["P", "2i", 0.3653, 0.0407, 0.7855], ["O", "2i", 0.3483, 0.963, 0.2137], ["O", "2i", 0.3753, 0.5834, 0.7002], ["N", "2i", 0.3187, 0.2158, 0.5328]], "relaxed_in": "r²SCAN+rVV10", "before_relaxation": {"source": "a calculated one from the Materials Project", "space_group": "P-1", "cell": {"a": 5.29, "b": 9.079, "c": 10.401, "alpha": 76.6, "beta": 89.68, "gamma": 87.22}, "sites": [["C", "2i", 0.1947, 0.4484, 0.1439], ["C", "2i", 0.2081, 0.2517, 0.4005], ["C", "2i", 0.2108, 0.5745, 0.3712], ["C", "2i", 0.2209, 0.1865, 0.8561], ["C", "2i", 0.2274, 0.0778, 0.6167], ["C", "2i", 0.2269, 0.8703, 0.8652], ["H", "2i", 0.0029, 0.2734, 0.4051], ["H", "2i", 0.0043, 0.5769, 0.3684], ["H", "2i", 0.0111, 0.5471, 0.8458], ["H", "2i", 0.0153, 0.1838, 0.85], ["H", "2i", 0.0214, 0.088, 0.6276], ["H", "2i", 0.0208, 0.8868, 0.8579], ["H", "2i", 0.2418, 0.1606, 0.3471], ["H", "2i", 0.2537, 0.3544, 0.0997], ["H", "2i", 0.2541, 0.5539, 0.0796], ["H", "2i", 0.2694, 0.9754, 0.578], ["H", "2i", 0.2746, 0.5576, 0.4736], ["H", "2i", 0.2762, 0.6824, 0.3138], ["H", "2i", 0.2778, 0.1605, 0.9601], ["H", "2i", 0.2818, 0.2985, 0.806], ["H", "2i", 0.2833, 0.8441, 0.9692], ["H", "2i", 0.2889, 0.7777, 0.8195], ["H", "2i", 0.4907, 0.7907, 0.4724], ["P", "2i", 0.3392, 0.4232, 0.3037], ["P", "2i", 0.3622, 0.0433, 0.7817], ["O", "2i", 0.3542, 0.96, 0.218], ["O", "2i", 0.3771, 0.5885, 0.698], ["N", "2i", 0.3174, 0.2165, 0.5333]]}}, "values": {"formation_energy_eV_per_atom": -0.392, "energy_above_hull_meV_per_atom": 69, "cohesive_energy_eV_per_atom": 4.09, "band_gap_eV": 5.06, "gap_is_direct": true, "least_direct_gap_eV": 5.06, "density_g_per_cm3": 1.42, "volume_Å3_per_atom": 8.26, "magnetic_order": "none", "covalent_groups_of_non_metals_per_formula_unit": {"C6H17NO2P2": 1}, "dimensions_of_bonding": 0, "is_polar": false, "nearest_neighbours_Å": {"H–N": 1.02, "C–H": 1.09, "P–O": 1.5}, "neighbours": {"C1, C3, C4 and C6": "3 H at 1.09 Å and 1 P at 1.79 to 1.80 Å", "C2 and C5": "2 H at 1.10 to 1.11 Å (107 to 108° apart), 1 N at 1.45 to 1.46 Å and 1 P at 1.82 Å (N–C–P 109 to 111°)", "H1, H2, H3, H4, H5, H6, H7, H8, H9, H10, H11, H12, H13, H14, H15 and H16": "1 C at 1.09 to 1.11 Å", "H17": "1 N at 1.02 Å", "P1 and P2": "1 O at 1.50 Å and 3 C at 1.79 to 1.82 Å", "O1 and O2": "1 P at 1.50 Å", "N": "1 H at 1.02 Å and 2 C at 1.45 and 1.46 Å (C–N–C 113°)"}, "lowest_mixture_of_other_formulas": [{"formula": "CH4", "space_group": "I-43m", "share_of_atoms": 0.632, "formation_energy_eV_per_atom": -0.258, "structure_is_from": "the Materials Project"}, {"formula": "(NH4)4P4O12", "space_group": "Cmce", "share_of_atoms": 0.214, "formation_energy_eV_per_atom": -1.334, "structure_is_from": "the Materials Project"}, {"formula": "C", "share_of_atoms": 0.088}, {"formula": "P", "share_of_atoms": 0.042}, {"formula": "PN2H", "space_group": "P2_12_12_1", "share_of_atoms": 0.024, "formation_energy_eV_per_atom": -0.521, "structure_is_from": "the Materials Project"}], "energy_above_that_mixture_meV_per_atom": 69}, "notes_on_the_results": {"notes": ["The strongest bonds, judged by their lengths, form separate C₆H₁₇P₂O₂N groups, and the shortest contact between those is H–H at 2.32 Å. Between atoms other than H it is C–O at 3.36 Å.", "The relaxed crystal is itself among the listed phases, one from the Materials Project, and the Materials Project or the COD lists a sample in its space group.", "No moments survive from a start with parallel spins.", "The band gap is direct, at Γ. The valence bands are as high at the zone-boundary point k = (0.5, 0, −0.5), to within 0.01 eV. Here k is in the reciprocal axes of the conventional cell."]}, "run_times": {"relaxation_and_ground_state": ["The learned potential PET-MAD, first guess at the structure, which DFT may not use (56 atoms): 37 s on 4 vCPUs (AMD EPYC).", "r²SCAN+rVV10 single point (56 atoms, 20 k-points, spin-polarised): 12 s on 16 vCPUs (AMD EPYC).", "r²SCAN+rVV10 relaxation, 2 runs (56 atoms): 22 s (20 k-points, 10 steps) and 25 s (96 k-points, 2 steps) on 16 vCPUs (AMD EPYC).", "r²SCAN+rVV10 single point with band energies, 2 runs (56 atoms, 24 k-points): 12 s (bands at 36 k-points) and 19 s (bands at 81 k-points) on 16 vCPUs.", "Together these used 26 vCPU-minutes."]}}